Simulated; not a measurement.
{"title": "Pt dissolved in hexagonal VN", "series": ["Guests in hexagonal VN, between the sites", "Guests in hexagonal VN, on the N site", "Guests in hexagonal VN, on the V site", "Pt in conducting nitrides, between the sites", "Pt in conducting nitrides, on a metal's site", "Pt in conducting nitrides, on a non-metal's site"], "method": "Plane-wave PAW DFT in our DFT code, in a neutral periodic cell of the ideal crystal, of fixed size, at 0 K, with no zero-point energy or spin–orbit coupling. The learned potential PET-OMat-S 1.0 proposed starting structures, and gives none of the values. r²SCAN relaxed them with quicker settings: a 2×2×2 k-mesh, a smearing of 0.2 eV, coarser grids, larger cores for a host's late metals, and plane waves that fade out around 390 eV. r²SCAN's energies are single points at those structures, on a 6×6×6 mesh (interpolated from a coarser one) with that cutoff at 570 eV and a search for lower electronic and magnetic states, and are extrapolated from a smearing of 0.1 eV to none. PBEsol, RPBE and optB86b-vdW gave single points on the coarse mesh, with spin only where r²SCAN has moments and with those structures stretched to each one's own lattice, and take r²SCAN's correction for the mesh.", "definitions": "A solution energy is that of putting one guest atom in the crystal, and is positive where that costs energy. The guest comes from face-centred cubic Pt. A removed host atom goes to a reservoir at either of two limits. Each is where the host meets that pure element (body-centred cubic V; N₂ gas) or, if that comes first, where the other element's vacancies cost nothing. Each method has its own limits, which are named as in r²SCAN. These are outer bounds, which ignore antisites, the host's other compounds and any that the guest would form. A relaxation volume is by how much the defect would swell the crystal at a fixed shape (which the bulk modulus also assumes), from the cell's pressure. The strain energy is roughly what that swelling would take off the solution energy, and hasn't been taken off. A route's highest saddle includes the making of any vacancy, and so is its activation energy in equilibrium, along its easiest direction. Routes and sites that aren't listed aren't compared, and may be lower.", "known_errors": "These solution energies haven't been checked against measurements. Interstitials' barriers in compounds haven't been checked against measurements. In compounds, activation energies were on average 51% off the measured ones, and 9 of 10 were too high. That misses our mark for the values. In tests, a final mesh 1.6 times as dense moved 9 solution energies by 0.03 eV on average (0.9% of their size, and 0.06 eV at most). Cells of twice the size moved 15 solution energies by 0.05 eV on average (1.4% of their size, and 0.19 eV at most). VASP in our DFT code's place moved 9 solution energies by 0.01 eV on average (0.3% of their size, and 0.03 eV at most).", "doubts": ["Some of these results are doubtful; see the notes after them."], "host": {"name": "hexagonal VN", "structure": "WC type", "space_group": "P-6m2 (187)", "r²SCAN lattice constants, Å": [2.728, 2.728, 2.633], "r²SCAN bulk modulus, GPa": 359, "supercell": "128 sites, at least 10.53 Å from their images", "formation energy, eV per atom": {"r²SCAN": -1.35, "PBEsol": -1.38, "RPBE": -0.97, "optB86b-vdW": -1.37}, "r²SCAN mean Bader charges, e": {"V": 1.49, "N": -1.49}, "r²SCAN chemical potentials, in eV from the pure elements'": {"V-rich": {"V": 0.0, "N": -2.71}, "N-rich": {"V": -2.71, "N": 0.0}}}, "sites": {"on the V site": {"solution energy, eV": {"against pure V": {"r²SCAN": 6.39, "PBEsol": 6.08, "RPBE": 5.84, "optB86b-vdW": 6.1}, "V-rich": {"r²SCAN": 6.39, "PBEsol": 6.08, "RPBE": 5.84, "optB86b-vdW": 6.1}, "N-rich": {"r²SCAN": 3.68, "PBEsol": 3.32, "RPBE": 3.89, "optB86b-vdW": 3.36}}, "agreement": "r²SCAN, PBEsol, RPBE and optB86b-vdW put its value against pure V from 5.84 to 6.39 eV, a spread of 9% of r²SCAN's value.", "in r²SCAN": {"guest's nearest atoms' distances, Å": {"N": [2.12, 2.12, 2.13, 2.13, 2.36, 2.36], "V": [2.61, 2.61, 2.64, 2.64, 2.75, 2.75]}, "guest's Bader charge, e": 0.32, "guest's Bader volume, Å³": 13.8, "guest's moment, μB": 0.0, "relaxation volume, Å³": 5.5, "those distances in the perfect crystal, Å": {"N": [2.05, 2.05, 2.05, 2.05, 2.05, 2.05], "V": [2.63, 2.63]}, "guest's distance from the site, Å": 0.19, "largest move of a host atom, Å": 0.16, "strain energy of the fixed cell, eV": 0.03, "atoms around the guest (x y z from it, Å)": "N 1.47 -0.66 1.39; N 1.47 -0.66 -1.39; N -1.47 -0.66 1.39; N -1.47 -0.66 -1.39; N 0.00 1.89 1.42; N 0.00 1.89 -1.42; V 1.40 -2.20 0.00; V -1.40 -2.20 0.00; V 0.00 0.20 2.63; V 0.00 0.20 -2.63; V 2.74 0.16 0.00; V -2.75 0.16 0.00; V 1.34 2.55 0.00; V -1.34 2.55 0.00; N 0.00 -2.97 1.32; N 0.00 -2.97 -1.32; N 2.72 1.76 1.31; N 2.72 1.76 -1.31; N -2.73 1.76 1.31; N -2.73 1.76 -1.31"}}, "on the N site": {"solution energy, eV": {"against pure N": {"r²SCAN": 9.99, "PBEsol": 10.19, "RPBE": 8.84, "optB86b-vdW": 9.89}, "V-rich": {"r²SCAN": 7.28, "PBEsol": 7.43, "RPBE": 6.89, "optB86b-vdW": 7.16}, "N-rich": {"r²SCAN": 9.99, "PBEsol": 10.19, "RPBE": 8.84, "optB86b-vdW": 9.89}}, "agreement": "r²SCAN, PBEsol, RPBE and optB86b-vdW put its value against pure N from 8.84 to 10.19 eV, a spread of 14% of r²SCAN's value.", "in r²SCAN": {"guest's nearest atoms' distances, Å": {"V": [2.21, 2.21, 2.21, 2.41, 2.42, 2.42], "N": [2.3, 2.81, 2.82, 2.82, 2.82, 2.82, 2.82]}, "guest's Bader charge, e": -0.85, "guest's Bader volume, Å³": 15.8, "guest's moment, μB": 0.0, "relaxation volume, Å³": 17.3, "those distances in the perfect crystal, Å": {"V": [2.05, 2.05, 2.05, 2.05, 2.05, 2.05], "N": [2.63, 2.63]}, "guest's distance from the site, Å": 0.38, "largest move of a host atom, Å": 0.39, "strain energy of the fixed cell, eV": 0.31, "atoms around the guest (x y z from it, Å)": "V 1.69 0.98 -1.04; V 0.00 -1.95 -1.04; V -1.69 0.98 -1.04; N 0.00 0.00 -2.30; V 0.00 -1.66 1.75; V 1.44 0.83 1.75; V -1.44 0.83 1.75; N -1.38 -2.42 0.40; N 1.38 -2.42 0.40; N -2.79 0.02 0.39; N 2.79 0.02 0.40; N 1.41 2.41 0.39; N -1.41 2.41 0.39; N 0.00 0.00 3.02; V 2.74 -1.58 -0.93; V -2.74 -1.58 -0.93; V 0.00 3.16 -0.93"}}, "added, as an interstitial": {"solution energy, eV": {"r²SCAN": 14.06, "PBEsol": 13.96, "RPBE": 12.96, "optB86b-vdW": 13.67}, "agreement": "r²SCAN, PBEsol, RPBE and optB86b-vdW put it from 12.96 to 14.06 eV, a spread of 8% of r²SCAN's value.", "in r²SCAN": {"form": "The guest is on a site of V, 0.46 Å from its centre. An atom of V (2.2 Å from the guest) lies off the sites, 1.7 Å from an atom of N.", "guest's nearest atoms' distances, Å": {"N": [1.98, 2.12, 2.16, 2.21], "V": [2.19, 2.43, 2.48, 2.54]}, "guest's Bader charge, e": 0.08, "guest's Bader volume, Å³": 13.6, "guest's moment, μB": 0.0, "relaxation volume, Å³": 24.7, "atoms around the guest (x y z from it, Å)": "N 1.32 -0.83 1.23; N 1.12 -0.71 -1.65; N -0.35 1.82 1.11; V -1.62 0.58 -1.36; N -1.81 -0.68 1.06; V -0.32 0.12 2.40; V 2.47 0.09 -0.26; V 1.10 -2.27 -0.27; N -0.34 1.94 -1.72; V 1.01 2.52 -0.27; N -1.79 -1.01 -1.92; V -1.73 -2.23 -0.30; V -0.24 0.13 -3.02; N 2.39 1.70 1.05; V -1.76 2.64 -0.24; N -0.33 -3.02 1.04; N 2.39 1.70 -1.59; V -3.33 0.23 -0.14; V 2.45 0.12 2.40; N -0.32 -3.05 -1.60; V 1.06 -2.29 2.40", "strain energy of the fixed cell, eV": 0.63}}}, "compared": {"V-rich": {"lowest of these sites": {"r²SCAN": "V site", "PBEsol": "V site", "RPBE": "V site", "optB86b-vdW": "V site"}, "each route's highest saddle over the guest on its lowest site, eV": {"as an interstitial": {"r²SCAN": 8.78, "PBEsol": 9.11, "RPBE": 8.29, "optB86b-vdW": 8.73}, "by V vacancies": {"r²SCAN": 6.54, "PBEsol": 7.03, "RPBE": 5.96, "optB86b-vdW": 6.82}, "by N vacancies": {"r²SCAN": 4.61, "PBEsol": 4.93, "RPBE": 4.33, "optB86b-vdW": 4.6}}, "lowest of these routes": {"r²SCAN": "by N vacancies", "PBEsol": "by N vacancies", "RPBE": "by N vacancies", "optB86b-vdW": "by N vacancies"}}, "N-rich": {"lowest of these sites": {"r²SCAN": "V site", "PBEsol": "V site", "RPBE": "V site", "optB86b-vdW": "V site"}, "each route's highest saddle over the guest on its lowest site, eV": {"as an interstitial": {"r²SCAN": 11.49, "PBEsol": 11.86, "RPBE": 10.24, "optB86b-vdW": 11.47}, "by V vacancies": {"r²SCAN": 3.83, "PBEsol": 4.28, "RPBE": 4.02, "optB86b-vdW": 4.08}, "by N vacancies": {"r²SCAN": 12.74, "PBEsol": 13.2, "RPBE": 10.17, "optB86b-vdW": 12.8}}, "lowest of these routes": {"r²SCAN": "by V vacancies", "PBEsol": "by V vacancies", "RPBE": "by V vacancies", "optB86b-vdW": "by V vacancies"}}}, "notes_on_the_results": {"doubts": ["In r²SCAN the guest and a vacancy on the N sites still attract by 0.24 eV when 4.72 Å apart. If that comes from the cell's size, that site's solution, binding and activation energies are off by up to as much.", "The route by V vacancies has doubts, which its own record lists.", "The route by N vacancies has doubts, which its own record lists."]}, "run_times": ["r²SCAN relaxation of the perfect supercell, in our DFT code (128 atoms): 50 s on 16 vCPUs (AMD EPYC).", "r²SCAN single points at the full cutoff, on the fine mesh with a search for lower electronic states, and on the coarse mesh, in our DFT code, 7 runs (128 to 129 atoms): 38 to 50 s each on one H100.", "single points in PBEsol, RPBE, optB86b-vdW, in our DFT code, 4 runs (128 to 129 atoms): 10 to 27 s each on one H100.", "relaxations of a reference crystal or molecule in each functional, in our DFT code, 8 runs (1 to 2 atoms): 5 to 28 s each on 8 vCPUs (AMD EPYC, AMD EPYC 9755).", "a search for single sites' forms with the learned potential PET-OMat-S 1.0, which only proposes structures, 2 runs (128 atoms): 94 to 106 s each on 4 vCPUs (AMD EPYC).", "r²SCAN relaxations of one site, in our DFT code, 2 runs (128 atoms): 84 to 127 s each on 8 vCPUs (AMD EPYC 9755).", "a search for forms and paths with the learned potential PET-OMat-S 1.0, which only proposes structures (129 atoms): 2,896 s on 8 vCPUs (AMD EPYC).", "a stretch of the search for the lowest path, which is many r²SCAN relaxations and elastic bands, in our DFT code (129 atoms): 586 s on one H100."]}